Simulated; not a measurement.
{"formula": "TiW", "space_group": "Pmmn", "property": "Bader charges", "method": {"name": "r²SCAN, with Bader's analysis of the density", "program": "our DFT code", "known_error": "In our tests on over 100 crystals, our DFT code's and VASP's mean charges of an element differed by 0.01 e in the median, and by about 0.3 e at most, in perchlorates, where our DFT code's match a calculation with all the electrons."}, "notes": ["Sites are numbered by element in the order of the structure's list, and are given only where an element's atoms differ by 0.05 e or more.", "A Bader charge is not an oxidation state: in a salt it's usually smaller, and in an alloy it also counts how the atoms share the space.", "Our own script averages the atoms' charges, and gives any maximum of the density on a bond between two like atoms of a non-metal or metalloid to those atoms.", "Electrons between the atoms, as in an electride, count as an atom's unless the density has a maximum there.", "The values leave out spin–orbit coupling."], "structure": {"origin_choice": 2, "cell": {"a": 3.167, "b": 4.487, "c": 9.157}, "sites": [["Ti", "2a", 0.25, 0.25, 0.0235], ["Ti", "2b", 0.25, 0.75, 0.2525], ["W", "2a", 0.25, 0.25, 0.4944], ["W", "2b", 0.25, 0.75, 0.7412]], "relaxed_in": "r²SCAN", "starting_structure": "a calculated one from the Open Quantum Materials Database"}, "values": {"mean_charges_e": {"Ti": 0.87, "W": -0.87}, "charges_of_unlike_sites_e": {"Ti1": 0.61, "Ti2": 1.13, "W1": -0.35, "W2": -1.39}, "mean_basin_volumes_Å3": {"Ti": 12.2, "W": 20.3}}, "ground_state": {"method": "r²SCAN", "program": "our DFT code", "energy_above_hull_meV_per_atom": 52, "magnetic_order": "none"}, "notes_on_the_results": {"notes": ["The remaining notes are on the crystal's structure and ground state.", "Another structure of this formula, one from OQMD in space group Cmmm, lies 7 meV per atom below the crystal."]}, "run_times": {"this_property": ["Our DFT code, r²SCAN single point with Bader charges (8 atoms, 672 k-points): 45 s on 4 vCPUs (AMD EPYC)."]}}